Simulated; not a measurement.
{"formula": "Eu2Si", "space_group": "Pnma", "property": "optical response and colour of a metal", "method": {"name": "r²SCAN", "program": "dft", "known_error": "In our tests on 21 metals, its reflectance near 633 nm missed the measured one by 4 percentage points in the median, but by 19 to 28 in copper, TiN and AuAl₂, and in an earlier test by 38 in VN."}, "notes": ["The spectrum is that of independent particles, without local fields or spin–orbit coupling. The free electrons' damping isn't calculated, but taken as 0.1 eV. The transitions between bands are smeared by 0.1 eV, and their lifetimes, which would smooth peaks and dips, are left out.", "A reflectance is a flat surface's at normal incidence, and the colour is that of its mirror reflection in daylight. They and ε are means over polarisations. The film is free-standing and has that mean ε, and the sunlight is AM1.5G. The sphere is far smaller than the wavelength, and a value for a range is a mean over photon energy.", "These are the figures of the magnetic order that is given, and can change much with that order. The plasma energy and colour can be far off if the moments are false. r²SCAN misplaces the f levels of Eu, so the transitions from or to them are unreliable.", "The remaining notes are on the crystal's structure and ground state.", "r²SCAN puts Eu's filled 4f levels too high, which narrows the gap of a compound of divalent Eu or closes it, and its volume can be 5% too small.", "r²SCAN can choose the wrong magnetic order in a metal."], "caution": "Some of these results are doubtful; see the notes after them.", "values": {"unscreened_plasma_energy_of_free_electrons_eV": null, "polarisation_of_plasmon_and_onset": "none, as they are those of the mean ε", "lowest_plasmon_eV": null, "interband_onset_eV": null, "reflectance_percent": {"450 nm": 45, "550 nm": 46, "633 nm": 44, "650 nm": 43}, "permittivity_at_633_nm": {"ε1": 10, "ε2": 15}, "interband_ε2": {"0.5 eV": 38, "0.75 eV": 22, "1 eV": 14, "1.25 eV": 8.9, "1.5 eV": 11, "2 eV": 16, "3 eV": 11, "5 eV": 6.2}, "colour_CIELAB": {"L*": 73, "a*": 0, "b*": 1, "C*": 1}, "sunlight_absorbed_by_an_opaque_piece_percent": 57, "daylight_through_a_10_nm_film_percent": 28, "width_of_hyperbolic_range_eV": 0.0, "absorption_of_a_small_sphere_in_water_um2_per_um3": {"400 to 700 nm": 14, "700 to 1350 nm": 5.3}, "mean_interband_ε2_from_800_to_2500_nm": 17}, "structure": {"cell": {"a": 7.607, "b": 4.901, "c": 9.397}, "sites": [["Eu", "4c", 0.0256, 0.25, 0.1798], ["Eu", "4c", 0.1538, 0.25, 0.5759], ["Si", "4c", 0.246, 0.25, 0.8917]], "relaxed_in": "r²SCAN", "starting_structure": "a measured one from the Crystallography Open Database"}, "ground_state": {"method": "r²SCAN", "program": "dft", "energy_above_hull_meV_per_atom": 0, "magnetic_order": "ferromagnetic"}, "notes_on_the_results": {"notes": ["In this method it is a semimetal, whose few free carriers depend on how the Fermi level is smeared. Their plasma energy comes out about 0.8 eV (0.7 along a, 0.7 along b and 0.8 along c), which is too rough to count as a value, and the plasmon gets none either.", "Up to 8 eV, the mean ε₂ of the transitions between bands has local peaks of 38 at 0.5 eV and 17 at 2.1 eV. It is already over 1 at 0.3 eV, the lowest energy that is looked at, so no onset is given.", "At 633 nm, depending on the polarisation, it reflects 45% along a, 39% along b and 48% along c, a contrast of 9 points.", "The absorption of a small sphere of it in water has no strong, clear peak between 0.5 and 5 eV, but rises to 87 μm² per μm³ by 5 eV. The sphere's plasmon needs ε₁ near −3.5 and a small ε₂.", "From 2.63 eV to 4.39 eV, ε₁ is negative for one polarisation and positive for another. But to count as hyperbolic it has to be larger in size than ε₂ in both, and no such range is 0.05 eV wide. Within that stretch it comes nearest at 4.15 eV, where ε is −1.4 + 7.5i along a, 2.0 + 9.4i along b and −1.5 + 7.0i along c.", "The remaining notes are on the crystal's structure and ground state.", "Its volume ends 5% smaller than in the measured structure from which it began, which is beyond the usual error."]}, "run_times": {"this_property": ["r²SCAN single point with independent-particle optics (12 atoms, 240 k-points, 191 empty bands, spin-polarised): 3.5 h on 16 vCPUs (AMD EPYC)."]}}